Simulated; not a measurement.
{"formula": "Cu2Se3", "space_group": "Fdd2", "property": "optical response and colour of a metal", "method": {"name": "r²SCAN", "program": "dft", "known_error": "In our tests on 21 metals, its reflectance near 633 nm missed the measured one by 4 percentage points in the median, but by 19 to 28 in copper, TiN and AuAl₂, and in an earlier test by 38 in VN."}, "notes": ["The spectrum is that of independent particles, without local fields or spin–orbit coupling. The free electrons' damping isn't calculated, but taken as 0.1 eV. The transitions between bands are smeared by 0.1 eV, and their lifetimes, which would smooth peaks and dips, are left out.", "A reflectance is a flat surface's at normal incidence, and the colour is that of its mirror reflection in daylight. They and ε are means over polarisations. The film is free-standing and has that mean ε, and the sunlight is AM1.5G. The sphere is far smaller than the wavelength, and a value for a range is a mean over photon energy. The dip is the lowest clear local minimum from 390 to 750 nm, and its place is only rough.", "r²SCAN puts the filled d bands of Cu too high, so any transitions from them begin too low, in a true metal by some tenths of an eV.", "The lowest plasmon is taken as the first energy at which ε₁ rises through zero with an ε₂ under 2, or under 5 if that zero is sharp. The strongest peak of energy loss can lie far higher. Over 8 eV ε₁ often grazes zero, so the plasmon can be many eV wide, and another zero could have counted. Its energy hasn't been tested against measurement."], "structure": {"cell": {"a": 11.18, "b": 17.885, "c": 4.232}, "sites": [["Cu", "16b", 0.11, 0.1975, 0], ["Se", "8a", 0, 0, 0.0953], ["Se", "16b", 0.0542, 0.3258, 0.1731]], "relaxed_in": "r²SCAN", "starting_structure": "a calculated one from the Alexandria database"}, "values": {"unscreened_plasma_energy_of_free_electrons_eV": 2.71, "least_unscreened_plasma_energy_over_polarisations_eV": 1.58, "polarisation_of_plasmon_and_onset": "along b", "lowest_plasmon_eV": 18.37, "interband_onset_eV": null, "reflectance_percent": {"450 nm": 41, "550 nm": 40, "633 nm": 43, "650 nm": 43}, "permittivity_at_633_nm": {"ε1": 4.9, "ε2": 14}, "dip_in_reflectance": {"wavelength_nm": 520, "reflectance_percent": 39}, "interband_ε2": {"0.5 eV": 38, "0.75 eV": 14, "1 eV": 15, "1.25 eV": 9.2, "1.5 eV": 9.1, "2 eV": 13, "3 eV": 11, "5 eV": 5.7}, "colour_CIELAB": {"L*": 70, "a*": 3, "b*": 0, "C*": 3}, "sunlight_absorbed_by_an_opaque_piece_percent": 57, "daylight_through_a_10_nm_film_percent": 35, "width_of_hyperbolic_range_eV": 0.0, "absorption_of_a_small_sphere_in_water_um2_per_um3": {"400 to 700 nm": 15, "700 to 1350 nm": 7.1}, "mean_interband_ε2_from_800_to_2500_nm": 14}, "ground_state": {"method": "r²SCAN", "program": "dft", "energy_above_hull_meV_per_atom": 99, "magnetic_order": "none"}, "notes_on_the_results": {"notes": ["The DFT code found the electrons' ground state again for the spectrum, with its own PAW datasets, at the structure that an earlier build had relaxed. The spectrum's ε₁ includes, at each photon energy, the part from the empty bands above those that are summed, and from the atoms' cores where their datasets allow that.", "The free electrons' plasma energy is 2.71 eV (2.4 along a, 3.7 along b and 1.6 along c). The plasmon is given for light polarised along b, where the crystal conducts best. That polarisation's ε₁ first rises through zero at 1.37 eV, but with an ε₂ of 8.7 that is too damped to count as a plasmon. The lowest zero that is sharp, or has little loss, is the plasmon at 18.37 eV. By axis, the lowest plasmons are: 4.35 eV (a zero at 0.62 eV is too damped) along a, none under 8 eV (a zero at 1.37 eV is too damped) along b and none under 8 eV (a zero at 0.56 eV is too damped) along c.", "Up to 8 eV, the mean ε₂ of the transitions between bands has local peaks of 14 at 1.9 eV and 7.3 at 5.7 eV. For light polarised along b, the ε₂ of the transitions between bands is already over 1 at 0.3 eV, the lowest energy that is looked at, so no onset is given. A clear window, in which it stays under 1 just above the plasmon, is looked for only where the plasmon lies under 5 eV.", "At 633 nm, by axis, ε is 9.5 + 21i along a, −1.9 + 15i along b and 7.1 + 5.1i along c. Depending on the polarisation, it reflects 50% along a, 52% along b and 27% along c, a contrast of 25 points.", "Between 0.5 and 5 eV, a small sphere of it in water absorbs with its most prominent peak at 4.13 eV, where its cross-section for each volume is 53 μm² per μm³ and ε is −2.1 + 4.2i for the polarisation that absorbs most. The sphere's plasmon needs ε₁ near −3.5 and a small ε₂.", "From 5.72 eV to 8 eV, the highest that is looked at, ε₁ is negative for one polarisation and positive for another, and that is the widest of several such stretches. But to count as hyperbolic it has to be larger in size than ε₂ in both, and no such range is 0.05 eV wide. Within that stretch it comes nearest at 6.56 eV, where ε is −2.0 + 5.2i along a, −0.99 + 4.3i along b and 2.3 + 5.9i along c."]}, "run_times": {"this_property": ["r²SCAN single point with independent-particle optics (10 atoms, 320 k-points, 63 empty bands, k·p interpolation between 80 of the k-points): 60 s on 16 vCPUs (Intel Xeon)."]}}